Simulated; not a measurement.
{"material": "amorphous Sr₀.₆Si₀.₄O₁.₄ on Si", "family": "amorphous insulators on silicon, germanium and other cubic channels", "design": {"channel": "Si", "host": "Sr", "guest": "Si", "share": 0.4, "nitrogen": 0}, "what": "one cell of amorphous Sr₀.₆Si₀.₄O₁.₄", "formula": "Sr27O63Si18", "method": "Quenched from the melt with the learned potential PET-MAD, which also gave the vibrations, and relaxed with its cell in r²SCAN (our DFT code). The gap with vibrations is from one snapshot, so its difference from the gap at rest is noisy. A gap is at Γ. It passes over one filled level for every 20 anions, and up to as many empty ones that are spread over fewer than ten atoms. The optical permittivity is from r²SCAN in VASP.", "check_against_measurements": {"summary": "This method failed its check, against internal photoemission from one group on 12 channels and photoemission from seven groups on silicon. Between channels, a change in the insulator's conduction edge over the channel's valence edge was 0.68 eV off (root mean square), where 0.5 was allowed and predicting no change gives 0.70. A change of insulator was 0.69 eV off for electrons, against 0.64, and 0.87 for holes, against 0.92. Without silica, both were about twice as far off as predicting no change. Against internal photoemission, the conduction edges of insulators other than silica lay 0.5 eV too low on silicon, on average, and 0.5 eV too high on germanium. Barriers for holes were 0.7 eV too high on average, and Al₂O₃'s and HfO₂'s on silicon 0.9 to 2.3 eV too high. Nine of the alloy channels weren't compared, SiGe among them. The channel's gap, which the barrier for electrons subtracts, is unchecked, as are the density, the permittivity and the bonds.", "properties": {}}, "caveats": ["By our own rule, a cell is partly crystallised if its cations' strongest Bragg peak is over half a perfect crystal's. Glassy ones have 0.15 to 0.4 of it, and some lie between.", "The hybrid's gaps of these glasses can miss those of real films by about 2 eV either way. Silica's is 9.9 eV against a measured 8.9 (Afanas'ev and Stesmans, 2000)."], "quench_ps": 13.8, "partly_crystallised": false, "density_g_cm3": 3.551, "optical_permittivity_zz": 2.631, "gap_ev": {"r2scan": 3.542, "hse06": 4.496, "dielectric_dependent_pbe0": 6.368, "dielectric_dependent_pbe0_with_vibrations": 5.989}, "cations": {"Si": {"anions_around": 4.0, "median_bond_angstrom": 1.631}, "Sr": {"anions_around": 6.074, "median_bond_angstrom": 2.565}}, "largest_force_left_ev_angstrom": 0.018, "structure_from_learned_potential": {"lattice_angstrom": [[12.221, 0.0, 0.0], [0.0, 12.221, 0.0], [0.0, 0.0, 12.221]], "sites_fractional": [["O", 0.0871, 0.2749, 0.9462], ["O", 0.6956, 0.4233, 0.4444], ["O", 0.7469, 0.4609, 0.2339], ["Sr", 0.0359, 0.1673, 0.7109], ["O", 0.3407, 0.2585, 0.6068], ["O", 0.2586, 0.1815, 0.1922], ["Sr", 0.5116, 0.6626, 0.555], ["Sr", 0.1412, 0.7378, 0.8678], ["Sr", 0.3524, 0.8143, 0.3188], ["O", 0.3975, 0.0422, 0.2694], ["Sr", 0.2734, 0.8678, 0.6472], ["O", 0.4212, 0.9162, 0.7811], ["O", 0.7296, 0.6056, 0.8876], ["Sr", 0.1024, 0.08, 0.0152], ["Sr", 0.3601, 0.2031, 0.3873], ["O", 0.5681, 0.5934, 0.7376], ["Si", 0.321, 0.0701, 0.1544], ["Sr", 0.3798, 0.503, 0.3591], ["O", 0.757, 0.7253, 0.0567], ["O", 0.1733, 0.8044, 0.4503], ["Si", 0.2409, 0.3516, 0.5804], ["Si", 0.3422, 0.1302, 0.6459], ["Si", 0.4849, 0.9679, 0.5158], ["Sr", 0.7535, 0.8814, 0.8996], ["O", 0.6226, 0.2806, 0.5846], ["O", 0.4254, 0.853, 0.5127], ["Si", 0.1773, 0.6766, 0.4189], ["O", 0.9443, 0.1226, 0.1264], ["O", 0.2299, 0.6586, 0.3004], ["O", 0.2461, 0.3597, 0.4489], ["Si", 0.8269, 0.733, 0.3697], ["O", 0.1347, 0.3196, 0.645], ["O", 0.7814, 0.563, 0.6801], ["O", 0.5526, 0.9933, 0.4034], ["Sr", 0.7541, 0.0726, 0.5798], ["O", 0.5135, 0.8781, 0.2078], ["Si", 0.9883, 0.9101, 0.7591], ["O", 0.0541, 0.9753, 0.8544], ["O", 0.5829, 0.587, 0.0462], ["Si", 0.9838, 0.5635, 0.3307], ["O", 0.9164, 0.9926, 0.6797], ["O", 0.3012, 0.4345, 0.1917], ["O", 0.9495, 0.3423, 0.7934], ["Sr", 0.4289, 0.6172, 0.883], ["Sr", 0.1552, 0.3373, 0.2734], ["Si", 0.2491, 0.591, 0.6415], ["Si", 0.5257, 0.9942, 0.2672], ["O", 0.402, 0.0898, 0.0511], ["O", 0.7657, 0.8285, 0.3073], ["O", 0.5046, 0.4634, 0.5397], ["Sr", 0.2194, 0.5929, 0.1102], ["O", 0.3487, 0.4347, 0.882], ["Si", 0.9584, 0.3058, 0.92], ["Sr", 0.012, 0.9113, 0.4986], ["O", 0.5132, 0.3149, 0.3891], ["O", 0.7989, 0.2118, 0.344], ["O", 0.8969, 0.0458, 0.4233], ["Sr", 0.1523, 0.4362, 0.8304], ["O", 0.5841, 0.7721, 0.9334], ["O", 0.2589, 0.6164, 0.5087], ["O", 0.6721, 0.4165, 0.8004], ["O", 0.8963, 0.182, 0.9226], ["Sr", 0.6876, 0.4113, 0.0028], ["Si", 0.6868, 0.5471, 0.7711], ["O", 0.2909, 0.4618, 0.6436], ["O", 0.6109, 0.0765, 0.2151], ["O", 0.8931, 0.4852, 0.3932], ["O", 0.2278, 0.0764, 0.6717], ["O", 0.8914, 0.2134, 0.5511], ["Sr", 0.9161, 0.5869, 0.0548], ["O", 0.9035, 0.3894, 0.008], ["Si", 0.7627, 0.4982, 0.3593], ["Sr", 0.8074, 0.3672, 0.6473], ["O", 0.8838, 0.763, 0.4837], ["O", 0.4771, 0.6683, 0.3552], ["Sr", 0.4137, 0.881, 0.9915], ["O", 0.547, 0.302, 0.066], ["O", 0.0639, 0.6048, 0.4291], ["O", 0.566, 0.9829, 0.6225], ["Sr", 0.6364, 0.2771, 0.2425], ["Sr", 0.8034, 0.0118, 0.2455], ["O", 0.614, 0.0218, 0.8302], ["O", 0.0825, 0.5894, 0.9657], ["Si", 0.659, 0.6747, 0.9835], ["O", 0.2448, 0.9674, 0.1257], ["Sr", 0.4802, 0.381, 0.7287], ["O", 0.919, 0.6727, 0.2856], ["O", 0.1301, 0.5995, 0.697], ["O", 0.9155, 0.8088, 0.8076], ["O", 0.0768, 0.8467, 0.6782], ["O", 0.2999, 0.7281, 0.9816], ["Sr", 0.9422, 0.6695, 0.652], ["Si", 0.5115, 0.0057, 0.7516], ["Sr", 0.6161, 0.704, 0.2251], ["Si", 0.8451, 0.1369, 0.0387], ["O", 0.0327, 0.4983, 0.2281], ["Si", 0.9062, 0.1818, 0.4203], ["O", 0.3331, 0.6736, 0.7], ["Sr", 0.3613, 0.3213, 0.045], ["O", 0.7799, 0.0231, 0.0269], ["O", 0.7356, 0.6291, 0.3824], ["O", 0.7604, 0.2272, 0.0866], ["Sr", 0.5928, 0.1242, 0.0112], ["Si", 0.5805, 0.366, 0.493], ["O", 0.3911, 0.0651, 0.5329], ["Sr", 0.9039, 0.3176, 0.2061], ["O", 0.4433, 0.1243, 0.7338], ["O", 0.0123, 0.2324, 0.3611]]}, "structure_after_r2scan": {"lattice_angstrom": [[12.43, 0.231, -0.096], [0.231, 12.299, -0.059], [-0.096, -0.059, 11.871]], "sites_fractional": [["O", 0.0833, 0.2751, 0.9517], ["O", 0.6967, 0.4265, 0.4499], ["O", 0.7464, 0.4587, 0.236], ["Sr", 0.0402, 0.1669, 0.7057], ["O", 0.3438, 0.2599, 0.6103], ["O", 0.2565, 0.1785, 0.1876], ["Sr", 0.5073, 0.6665, 0.5552], ["Sr", 0.1433, 0.7395, 0.8692], ["Sr", 0.3435, 0.8161, 0.3057], ["O", 0.4061, 0.0495, 0.271], ["Sr", 0.2704, 0.8702, 0.6426], ["O", 0.4195, 0.9139, 0.777], ["O", 0.7322, 0.605, 0.8887], ["Sr", 0.1077, 0.0826, 0.0227], ["Sr", 0.3681, 0.2134, 0.3837], ["O", 0.5671, 0.5962, 0.7402], ["Si", 0.3271, 0.0696, 0.1541], ["Sr", 0.3792, 0.5026, 0.3586], ["O", 0.7548, 0.7261, 0.061], ["O", 0.1704, 0.8043, 0.4456], ["Si", 0.2427, 0.3527, 0.5829], ["Si", 0.3457, 0.1311, 0.6456], ["Si", 0.4856, 0.967, 0.5137], ["Sr", 0.753, 0.8755, 0.8994], ["O", 0.6271, 0.2797, 0.5838], ["O", 0.4215, 0.858, 0.506], ["Si", 0.1754, 0.6766, 0.4144], ["O", 0.9452, 0.1209, 0.1231], ["O", 0.2269, 0.6565, 0.2933], ["O", 0.2459, 0.3616, 0.4479], ["Si", 0.8181, 0.7324, 0.375], ["O", 0.1397, 0.3205, 0.648], ["O", 0.7779, 0.5639, 0.6769], ["O", 0.5595, 0.9876, 0.4045], ["Sr", 0.7532, 0.0775, 0.5777], ["O", 0.5113, 0.8789, 0.203], ["Si", 0.9898, 0.9126, 0.7632], ["O", 0.0571, 0.9791, 0.858], ["O", 0.5863, 0.5895, 0.0472], ["Si", 0.9781, 0.5645, 0.3338], ["O", 0.9146, 0.992, 0.6807], ["O", 0.2984, 0.4237, 0.1949], ["O", 0.953, 0.3472, 0.7889], ["Sr", 0.4294, 0.6179, 0.8878], ["Sr", 0.1513, 0.3355, 0.2711], ["Si", 0.2475, 0.5914, 0.6432], ["Si", 0.5298, 0.9924, 0.2662], ["O", 0.4041, 0.0888, 0.0479], ["O", 0.7572, 0.8308, 0.3134], ["O", 0.5061, 0.4656, 0.5438], ["Sr", 0.2233, 0.5841, 0.1034], ["O", 0.3455, 0.441, 0.8883], ["Si", 0.9574, 0.3081, 0.9182], ["Sr", 0.0034, 0.8994, 0.4978], ["O", 0.5174, 0.3224, 0.3853], ["O", 0.8007, 0.2104, 0.3436], ["O", 0.9044, 0.044, 0.4177], ["Sr", 0.1493, 0.436, 0.8311], ["O", 0.5832, 0.772, 0.9322], ["O", 0.2571, 0.6158, 0.5071], ["O", 0.6742, 0.4184, 0.7976], ["O", 0.8955, 0.1877, 0.9147], ["Sr", 0.6871, 0.4114, 0.0053], ["Si", 0.6861, 0.5478, 0.7694], ["O", 0.2914, 0.4623, 0.6461], ["O", 0.6149, 0.0706, 0.2141], ["O", 0.8912, 0.4904, 0.4018], ["O", 0.2338, 0.0793, 0.6681], ["O", 0.8938, 0.209, 0.5537], ["Sr", 0.9158, 0.588, 0.0509], ["O", 0.8998, 0.392, 0.0072], ["Si", 0.7618, 0.4999, 0.3639], ["Sr", 0.8092, 0.3689, 0.6427], ["O", 0.8749, 0.758, 0.4935], ["O", 0.4693, 0.668, 0.351], ["Sr", 0.4142, 0.8806, 0.9902], ["O", 0.5472, 0.3027, 0.062], ["O", 0.0636, 0.6092, 0.4271], ["O", 0.566, 0.9765, 0.6244], ["Sr", 0.6399, 0.274, 0.242], ["Sr", 0.8058, 0.008, 0.2402], ["O", 0.6089, 0.0106, 0.838], ["O", 0.0812, 0.5901, 0.9621], ["Si", 0.6595, 0.6756, 0.9845], ["O", 0.2584, 0.9634, 0.1314], ["Sr", 0.4813, 0.3836, 0.732], ["O", 0.909, 0.6723, 0.2877], ["O", 0.1298, 0.5994, 0.6973], ["O", 0.9232, 0.8123, 0.8155], ["O", 0.0783, 0.847, 0.6813], ["O", 0.301, 0.7283, 0.9884], ["Sr", 0.9391, 0.665, 0.663], ["Si", 0.5098, 0.9993, 0.7535], ["Sr", 0.6102, 0.7052, 0.2277], ["Si", 0.8476, 0.1375, 0.0313], ["O", 0.024, 0.4956, 0.229], ["Si", 0.9095, 0.1784, 0.419], ["O", 0.327, 0.6744, 0.7043], ["Sr", 0.362, 0.314, 0.0426], ["O", 0.7858, 0.0253, 0.0176], ["O", 0.7303, 0.6305, 0.3853], ["O", 0.7616, 0.2268, 0.0827], ["Sr", 0.5951, 0.1224, 0.0101], ["Si", 0.5836, 0.3694, 0.494], ["O", 0.3973, 0.0706, 0.5289], ["Sr", 0.9013, 0.3173, 0.2057], ["O", 0.4442, 0.1209, 0.7388], ["O", 0.0109, 0.2321, 0.3612]]}, "run_times": ["r²SCAN and HSE06 on the channel's crystal in our DFT code (8 atoms): 26 s on 16 vCPUs (Intel Xeon).", "melt, quench and vibrations of the glass with PET-MAD, 6 runs (108 atoms): 1,565 to 3,192 s each on 4 vCPUs (AMD EPYC).", "r²SCAN relaxation of the glass in our DFT code, 6 runs (108 atoms): 127 to 496 s each on 16 vCPUs (AMD EPYC, Intel Xeon).", "levels of the glass in our DFT code, once with HSE06 and twice with dielectric-dependent PBE0, 6 runs (108 atoms): 203 to 370 s each on 16 vCPUs (AMD EPYC, Intel Xeon).", "melt and quench of the insulator on the channel with PET-MAD, 10 runs (224 atoms): 616 to 2,102 s each on 16 vCPUs (AMD EPYC, Intel Xeon).", "r²SCAN relaxation of the stack in our DFT code, 10 runs (224 atoms): 123 to 232 s each on 16 vCPUs (AMD EPYC, Intel Xeon)."]}